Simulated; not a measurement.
{"material": "amorphous Ge₂₅Te₇₅", "family": "selector and phase-change alloys", "design": {"base": "Te", "second": "Ge", "second_percent": 25, "third": null, "third_percent": 0, "fourth": null, "fourth_percent": 0}, "nominal_atomic_percent": {"Ge": 25.0, "Te": 75.0}, "method": "One cell of this glass, which learned potentials quenched from the melt and DFT then relaxed. One cell's values scatter about the glass's. The melts were cooled under a load, which was chosen to bring six trial glasses near their measured densities. So fast a quench leaves more disorder than a real glass has, and the composition may really crystallise or unmix. VASP then calculated the cells in r²SCAN+rVV10 at one k-point, without spin. A cell counts as relaxed if no force is over 0.15 eV/Å. A learned potential proposes how the ions follow a strain or a field, and directions in which it slides are pinned. That can leave one cell's modulus a fifth too high. The moduli are Voigt's averages, an upper bound. Neighbours are counted within 0.4 Å of the sum of their covalent radii but not across four-membered rings, and their means are over the atoms. The mean bond length averages each kind of bond's median. The formation energy is from the elements' crystals and molecules, whose runs had their own cutoff and k-meshes, with no correction. The electrons' responses are plain r²SCAN's. The spectrum is of independent electrons on a finer mesh, with the empty bands raised by HSE06's shift. Tauc's line is fitted where α is 100,000 to 400,000 per cm. The index is at 1550 nm, from that spectrum alone. The index leaves out the defects' absorption, below the Tauc gap or under 0.25 eV in r²SCAN. A nearly gapless cell's index can be a fifth from the others'.", "check_against_measurements": {"summary": "Against measurements on chalcogenide films and glasses, this method's mean error, and its root-mean-square error in a change, were: density 3% low and 4% (32 cases, and 1 with no value); Young's modulus 14% low and 20% (32 cases); index 7% high and 11% (18 cases); dielectric constant κ 4% high and 24% (8 cases, and 2 with no value); Tauc gap 22% low and 29% (27 cases). Over amorphous materials of all sorts, they were 1% high and 2% for 50 bond lengths, and 1% high and 13% for 53 coordination numbers. Between like materials the Tauc gap did no better than predicting no change. There were too few cases to judge dielectric constant κ. No formation energy or thermal conductivity was compared.", "properties": {"density": {"bar": "met", "least_change_taken_as_resolved": "10%"}, "Young's modulus": {"bar": "missed, with an error in a change of 20%, against a bar of 13% and 44% for predicting no change", "least_change_taken_as_resolved": "22%"}, "refractive index": {"bar": "missed, with an error in a change of 11%, against a bar of 3.5% and 22% for predicting no change", "least_change_taken_as_resolved": "13%"}, "mean bond length": {"bar": "missed, with an error in a change of 2.7% among films, against a bar of 2% and 22% for predicting no change", "least_change_taken_as_resolved": "4%"}, "mean coordination number": {"bar": "missed, with an error in a change of 13% (15% among films), against a bar of 10% and 69% for predicting no change", "least_change_taken_as_resolved": "17%"}}, "failed": {"Tauc gap, between like materials": "an error in a change of 29%, against a bar of 9% and 24% for predicting no change"}}, "atoms_in_the_cell": {"Ge": 25, "Te": 75}, "density_g_per_cm3": 5.449, "youngs_modulus_gpa": 24.31, "mean_coordination": 2.66, "mean_bond_length_angstrom": 2.722, "formation_energy_ev_per_atom": 0.071, "static_dielectric_constant": 39.574, "refractive_index": 4.996, "tauc_gap_ev": 0.499, "bulk_modulus_gpa": 19.308, "shear_modulus_gpa": 9.422, "electronic_dielectric_constant": 18.704, "hse06_gap_between_levels_at_gamma_ev": 0.795, "failures": [], "structure_from_the_learned_potential": {"cubic_cell_side_angstrom": 15.093, "positions_angstrom": {"Ge": [[5.425, 8.58, 1.072], [13.69, 5.236, 8.166], [12.179, 8.243, 6.031], [3.842, 9.653, 7.932], [0.564, 12.307, 7.073], [2.493, 10.894, 0.308], [10.199, 5.004, 7.527], [14.391, 1.34, 7.246], [4.102, 13.121, 12.726], [7.013, 14.51, 8.274], [1.583, 13.089, 3.224], [7.915, 13.332, 11.825], [12.497, 1.682, 12.297], [5.426, 12.887, 9.123], [0.396, 4.313, 1.05], [8.866, 14.193, 2.628], [13.779, 8.079, 13.347], [0.106, 11.549, 15.022], [10.435, 0.005, 6.681], [6.064, 1.094, 2.708], [9.235, 9.145, 14.947], [7.1, 5.309, 14.974], [0.123, 8.868, 9.655], [8.34, 9.122, 3.667], [3.965, 3.606, 1.997]], "Te": [[4.291, 1.866, 13.319], [8.385, 0.42, 10.298], [11.266, 5.896, 5.296], [9.989, 7.649, 1.995], [11.582, 2.822, 8.23], [6.291, 14.146, 13.733], [10.7, 7.784, 13.028], [6.962, 10.652, 1.942], [14.556, 7.857, 7.274], [10.415, 12.352, 1.497], [6.482, 4.781, 11.28], [2.065, 14.288, 13.878], [2.425, 8.496, 1.409], [2.305, 0.245, 4.342], [10.806, 6.683, 9.433], [13.979, 2.784, 4.18], [11.264, 2.649, 4.437], [15.069, 7.556, 3.535], [1.293, 11.1, 4.882], [3.794, 10.543, 13.156], [1.922, 4.624, 3.19], [12.232, 4.923, 14.007], [13.237, 9.915, 0.144], [2.706, 3.118, 8.977], [4.902, 11.757, 6.85], [14.244, 5.353, 10.829], [14.336, 1.986, 1.422], [0.69, 3.771, 7.078], [9.583, 9.874, 11.444], [1.59, 7.69, 13.914], [10.892, 0.696, 14.098], [10.773, 13.748, 9.036], [13.586, 9.936, 11.326], [5.873, 5.562, 6.814], [1.505, 6.93, 10.779], [1.613, 14.825, 7.04], [3.699, 1.016, 1.436], [8.638, 12.985, 6.865], [5.843, 3.451, 3.775], [1.792, 10.896, 9.135], [10.66, 3.172, 0.352], [6.911, 14.546, 4.579], [14.915, 1.712, 13.53], [10.26, 11.15, 4.071], [8.278, 3.825, 13.194], [4.548, 9.483, 4.186], [12.413, 13.706, 5.456], [12.995, 14.626, 10.824], [10.177, 12.467, 12.772], [3.769, 12.493, 1.936], [7.913, 3.711, 7.303], [5.014, 8.539, 9.921], [7.036, 7.786, 14.075], [8.019, 1.023, 0.986], [10.428, 9.894, 7.114], [5.292, 2.312, 10.811], [14.57, 13.353, 1.709], [13.676, 6.188, 1.451], [11.471, 3.744, 10.977], [5.622, 1.018, 6.818], [11.309, 0.111, 3.097], [8.13, 8.377, 6.715], [8.156, 7.627, 9.549], [4.453, 5.292, 0.047], [8.355, 5.32, 2.203], [4.03, 5.704, 8.933], [5.992, 7.17, 3.323], [3.238, 7.91, 6.09], [6.796, 11.277, 10.618], [13.149, 12.048, 7.878], [12.876, 9.364, 3.764], [0.269, 12.557, 12.643], [3.517, 14.107, 10.359], [0.028, 1.134, 9.906], [1.893, 3.673, 13.835]]}}, "structure_relaxed_by_dft": {"cubic_cell_side_angstrom": 15.139, "positions_angstrom": {"Ge": [[5.663, 8.585, 1.3], [13.685, 5.257, 8.02], [12.231, 8.206, 5.98], [3.902, 9.749, 8.21], [0.476, 12.243, 7.129], [2.45, 10.812, 0.246], [10.177, 4.88, 7.446], [14.369, 1.21, 7.278], [3.928, 13.171, 12.816], [7.009, 14.671, 8.396], [1.624, 13.037, 3.275], [8.039, 13.689, 11.9], [12.54, 1.782, 12.405], [5.469, 12.995, 9.259], [0.236, 4.465, 1.161], [9.056, 14.399, 2.668], [13.528, 8.152, 13.182], [15.127, 11.442, 15.123], [10.531, 15.03, 6.801], [6.226, 1.135, 2.745], [9.237, 9.01, 14.62], [7.076, 5.153, 15.01], [15.048, 8.967, 9.612], [8.816, 9.477, 3.26], [3.918, 3.466, 1.831]], "Te": [[5.089, 1.786, 13.712], [8.331, 0.678, 10.342], [11.325, 5.811, 5.246], [9.996, 7.552, 1.769], [11.659, 2.753, 8.295], [6.189, 14.127, 13.85], [10.758, 7.439, 12.93], [7.086, 10.764, 1.707], [14.691, 7.849, 7.148], [10.422, 12.491, 1.372], [6.71, 4.8, 11.224], [1.926, 14.429, 13.944], [2.92, 8.375, 1.221], [2.492, 0.047, 4.461], [10.663, 6.638, 9.295], [14.236, 2.71, 4.13], [11.523, 2.635, 4.594], [0.093, 7.458, 3.931], [1.346, 11.047, 4.938], [3.672, 10.543, 13.087], [2.048, 4.738, 3.06], [12.401, 5.116, 14.379], [13.034, 9.929, 0.048], [2.467, 3.293, 9.313], [4.98, 11.777, 7.0], [14.227, 5.475, 10.704], [14.503, 2.013, 1.322], [0.667, 3.692, 7.14], [9.541, 9.543, 11.334], [2.144, 7.616, 13.697], [10.937, 0.77, 14.208], [10.633, 13.551, 9.098], [13.434, 10.127, 11.329], [6.052, 5.544, 6.996], [1.445, 7.091, 10.676], [1.564, 14.762, 7.086], [3.863, 0.818, 1.524], [8.631, 12.975, 7.052], [5.813, 3.572, 3.629], [1.724, 10.948, 9.245], [10.682, 3.351, 0.462], [7.133, 14.695, 4.621], [15.05, 2.004, 13.372], [10.54, 11.355, 3.994], [8.555, 3.987, 13.182], [4.115, 9.582, 4.274], [12.561, 13.599, 5.657], [12.801, 14.667, 11.033], [10.268, 13.004, 12.986], [3.751, 12.38, 1.901], [7.924, 3.495, 7.199], [5.005, 8.644, 10.241], [6.793, 7.68, 14.173], [8.129, 1.074, 0.967], [10.323, 9.776, 6.918], [5.117, 2.47, 11.038], [14.587, 13.221, 1.83], [13.641, 6.294, 1.724], [11.481, 3.803, 10.98], [5.553, 1.012, 6.892], [11.49, 0.154, 3.205], [8.146, 8.523, 5.602], [8.022, 7.779, 9.73], [4.43, 4.662, 14.649], [8.169, 5.369, 2.315], [3.981, 5.632, 9.009], [5.847, 7.311, 3.598], [3.431, 7.903, 6.402], [6.905, 11.552, 10.859], [13.103, 12.161, 8.104], [13.06, 9.314, 3.782], [0.171, 12.593, 12.787], [3.497, 14.164, 10.451], [15.106, 0.503, 9.815], [1.093, 4.689, 13.79]]}}, "run_times": ["melt and quench on a learned NEP in LAMMPS, and an anneal on PET-MAD-S 1.6, 6 runs (100 atoms): 1,110 to 1,408 s each on 4 vCPUs (AMD EPYC).", "r²SCAN+rVV10 relaxation in VASP, 6 runs (100 atoms): 458 to 1,537 s each on 16 vCPUs (AMD EPYC, Intel Xeon).", "r²SCAN response to a field in VASP, 2 runs (100 atoms): 2,714 to 4,313 s each on 16 vCPUs (AMD EPYC).", "r²SCAN+rVV10 force constants in VASP, 2 runs (100 atoms): 524 to 584 s each on 16 vCPUs (AMD EPYC, Intel Xeon).", "r²SCAN+rVV10 elastic constants in VASP, 6 runs (100 atoms): 887 to 2,028 s each on 16 vCPUs (AMD EPYC, Intel Xeon).", "HSE06 levels in VASP, 4 runs (100 atoms): 184 to 294 s each on 16 vCPUs (AMD EPYC, Intel Xeon).", "r²SCAN optical spectrum in VASP, 4 runs (100 atoms): 434 to 567 s each on 16 vCPUs (AMD EPYC, Intel Xeon).", "r²SCAN response to a field in VASP, with no result, 2 runs: 126 to 132 s each on 16 vCPUs (AMD EPYC)."]}